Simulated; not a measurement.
{"formula": "VNiPt", "space_group": "Imm2", "property": "plasma frequency and Fermi velocity", "method": {"name": "r²SCAN", "program": "The DFT code and BoltzTraP2 26.3.1", "known_error": "In our tests on 28 metals, its plasma frequencies missed the measured ones by 13% in the median and were mostly too high, most of all in the magnets Fe and FeSn, at 1.7 and 2.6 times the measured."}, "notes": ["BoltzTraP2 interpolated the bands from 766 irreducible k-points. The sums over the Fermi surface are at 300 K, without spin–orbit coupling. The plasma frequency is Drude's, unscreened. All electrons are taken to have one mean free path λ, which isn't calculated. Correlations that make electrons heavier are left out."], "values": {"plasma_frequency_eV": 5.01, "rms_fermi_velocity_1e5_m_per_s": 3.98, "resistivity_times_mean_free_path_1e-16_ohm_m2": 8.27, "lowest_plasma_frequency_eV": 2.88, "highest_plasma_frequency_eV": 6.61, "resistivity_times_mean_free_path_along_best_axis_1e-16_ohm_m2": 4.86, "resistivity_times_mean_free_path_along_worst_axis_1e-16_ohm_m2": 26.2}, "structure": {"cell": {"a": 2.667, "b": 3.62, "c": 7.97}, "sites": [["V", "2a", 0, 0, 0], ["Ni", "2a", 0, 0, 0.3439], ["Pt", "2a", 0, 0, 0.6718]], "relaxed_in": "r²SCAN", "starting_structure": "a calculated one from the Open Quantum Materials Database"}, "ground_state": {"method": "r²SCAN", "program": "dft", "energy_above_hull_meV_per_atom": 27, "magnetic_order": "none"}, "notes_on_the_results": {"notes": ["The plasma frequency is 6.61 eV along a, 4.83 along b and 2.88 along c, with a root mean square of 5.01. On their own k-mesh, these sums have 0.78 states per eV and atom at the Fermi level.", "The resistivity times λ is 4.86 × 10⁻¹⁶ Ω m² along a, 8.41 along b and 26.2 along c, with a harmonic mean of 8.27."]}, "run_times": {"this_property": ["r²SCAN single point with band energies, 3 runs (3 atoms, 1,125 k-points): from 8 s (bands at 320 k-points) to 13 s (bands at 306 k-points) on 4 vCPUs (AMD EPYC), summing to 32 s.", "BoltzTraP2, band interpolation and Boltzmann transport, 2 runs (3 atoms, 4 bands): 10 s (306 irreducible k-points) and 13 s (766 irreducible k-points) on 4 vCPUs (Intel Xeon).", "Together these used 3.7 vCPU-minutes."]}}